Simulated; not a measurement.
{"formula": "La4ZnC", "space_group": "C2/c", "property": "magnetic ground state among collinear orders", "method": {"name": "r²SCAN", "program": "dft", "known_error": "On metals with no moment on V to Ni or in an f shell in our tests, it told rightly whether a magnet has a net moment or is an antiferromagnet in 4 of 7, gave moments to 7 of 18 that have no magnetic order, and made weak magnets' moments several times too large. Its competing phases and elements may have used any of our builds. Put on one zero, their energies agreed within 0.13 meV per atom in nine of ten, but about one magnetic run in fifty ended in another state."}, "notes": ["The moments are spins alone, and a site's is that within a sphere whose radius is about 0.4 of its atom's shortest bond."], "caution": "Some of these results are doubtful; see the notes after them.", "values": {"magnetic_order": "ferromagnetic", "kind_of_order_is_decided_in_this_method": true, "net_moment_μB_per_formula_unit": 0.07, "magnetisation_T": 0.005, "site_moments_μB": {"Zn": 0.06}, "spin_polarisation_at_fermi_level_percent": -9, "list_of_orders": [{"order": "parallel spins", "energy_meV_per_magnetic_atom": 0}, {"order": "no moments", "energy_meV_per_magnetic_atom": 9.2}]}, "structure": {"cell": {"a": 8.544, "b": 15.009, "c": 6.411, "beta": 119.65}, "sites": [["La", "8f", 0.1389, 0.2009, 0.1347], ["La", "8f", 0.2253, 0.0462, 0.6828], ["Zn", "4e", 0, 0.6198, 0.25], ["C", "4e", 0, 0.0773, 0.25]], "relaxed_in": "r²SCAN", "starting_structure": "a calculated one from the Alexandria database"}, "ground_state": {"method": "r²SCAN", "program": "dft", "energy_above_hull_meV_per_atom": 95}, "notes_on_the_results": {"notes": ["By their coarse meshes of k-points, the list's energies can be several meV off.", "The polarisation is averaged over about 0.1 eV, and is negative since it favours the minority spin.", "DFT often gives a metal weak moments that the real one lacks, so this one's may not be real.", "This is the lowest state found from seven collinear starts. The list's distances and energies, per magnetic atom, are from rougher runs with fewer k-points, on the structure relaxed from parallel spins. With the two compared states relaxed and with the full k-points, the best other state lies 7.2 meV per magnetic atom higher. The atoms that count as magnetic here are half of the La and all of the Zn."]}}